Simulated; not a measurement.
{"film": "amorphous InGaZnO₄ of low density (5.24 g/cm³)", "defect": "an oxygen vacancy", "method": "Plane-wave PAW DFT in VASP 6.6.1, with the potentials In_d, Ga_d_GW, Zn, O and H, at 450 eV, in a periodic amorphous cell of about 72 metal atoms, made self-consistent at the one k-point (¼, ¼, ¼). Each run begins with a rough one in PBEsol, which in a charged cell gives a BRMIX warning, as it starts from neutral atoms. Every run is a single point at a structure that r²SCAN relaxed in our DFT code, in a cell that a learned potential had quenched. A defect's structure is a minimum from a search about one site. It needn't be the lowest there, nor its charge the stable one. The cell has one defect for about 100 O, and a uniform background cancels any charge. Its O are matched to the perfect film's by the least movement, which also names any vacant site, and a distance from the defect is from the nearest of that site and its H. The O K edge is the absorption of X-rays by one O's 1s electron, in the dipole approximation, as the mean of three polarisations. The cell is made self-consistent, without spin, with a whole 1s electron or half of one taken from that O and from the cell, in the meta-GGA r²SCAN or LAK. With that density held, the empty levels are found at four special k-points. A line's energy is its level, plus the cost in total energy of the whole hole in the same functional, plus one constant for each method, which puts crystalline ZnO's highest peak at 537.6 eV, the median of seven published spectra, which span 1.1 eV. Lines are Gaussians, 1 eV wide at half height, and there are no vibrations or excitations of a second electron. Everything is for 528 to 548 eV. The edge is where the cross-section first reaches 0.25 Mb, the mean energy is weighted by it, and a peak is a maximum that stands out by 3% of the highest. An initial-state shift is the depth of r²SCAN's 1s level with no hole, less the mean in the perfect cell. For that, the levels of the half of the atoms that lie furthest from the defect are aligned with the perfect cell's. The O is the hydroxyl's, or at a vacancy the one within 4 Å whose level the vacancy changes most, up or down. It's compared with the O at the same site of the perfect film. A film's spectrum would be the mean over all its O. In, Ga and Zn count as bonded to O within 2.65, 2.35 and 2.5 Å, and to H within 2.45, 2.2 and 2.25, and H to O within 1.3.", "film's_making": "The film is modelled by 8 cubic, periodic and stoichiometric cells of 168 atoms, with no surface and no hydrogen of their own. A learned potential cooled each from a melt, at 10 K/ps from 1,900 to 700 K, in a swollen box that it then released, which left it less dense, with wider voids. r²SCAN relaxed the cells to zero pressure, though a cube keeps a shear stress of about 1 GPa, and aged them: it put a vacancy (neutral, and +2) or a proton at each O, or a hydride beside each metal atom, relaxed, undid that and relaxed again, and kept any form that was over 0.04 eV lower with no O–O or metal–metal bond. A wider search can still find lower ones. A sputtered or ALD film isn't made so, and its structure may differ.", "known_errors": "At three sites in r²SCAN with a whole hole, a 3×3×3 mesh in place of the four k-points changed the cross-section by 1% on average, and moved the edge and peaks by at most 0.1 eV, though a faint peak can come or go. No larger cell was tried, and no second code has repeated a spectrum.", "lab_check": "Six measured peaks of crystalline β-Ga₂O₃, In₂O₃ and Mg(OH)₂ were compared with our nearest ones. On the scale that we had fixed beforehand, from the highest peaks of ZnO and MgO, r²SCAN's with a whole hole were 1.0 eV off on average, or 30% of the peaks' spacing, which misses our bar of 15%. That matched different peaks of MgO, so after seeing the spectra we set the scale here on ZnO alone. On it the miss is 0.5 eV (15%) with a whole hole in either functional, which is no fresh test. Half a hole does as well on the oxides, but gives no separate first peak in the hydroxide. The heights weren't checked, and we found no measured spectrum of a film like these or of a defect.", "series": "O K edges: oxygen vacancies in amorphous InGaZnO₄ of low density (5.24 g/cm³)", "cell": {"name": "cell 2, site 117", "atoms_with_no_defect": "In24 Ga24 Zn24 O96", "side_Å": 13.11, "film's_density_g/cm³": 5.24}, "charge": "0", "metals_about_the_vacant_site_in_the_perfect_film": "In2Zn2", "atoms_within_4_Å_of_the_defect_or_described_below,_by_their_numbers_in_this_cell,_xyz_in_Å": "the vacant site: 0.00 0.00 0.00; In 7: 0.16 1.39 0.99; Zn 65: 1.77 -0.25 -0.50; In 4: -0.26 -1.59 1.29; Zn 54: -0.93 -0.76 -1.78; O 104: -1.31 -2.12 -0.48; O 156: 1.91 -1.72 0.76; O 74: 1.20 -0.02 -2.40; O 128: -1.26 1.00 -2.52; O 106: -1.07 2.96 0.29; O 72: -1.90 1.23 2.24; O 116: 1.98 2.48 0.60; Ga 27: 0.46 1.68 -2.89; O 147: 0.50 -1.11 3.16; O 143: 0.81 1.96 2.91; O 85: -2.09 -1.84 2.40; O 134: 3.74 0.13 -0.67; Ga 47: 2.32 -1.26 2.87; O 135: 0.06 -3.74 1.27; Ga 40: -2.63 2.67 1.30", "O": "atom 74", "is": "the most changed O within 4 Å", "neighbours_(and_how_many_O_each_metal_has)": "Ga at 1.92 Å (4 O), Ga at 1.94 Å (4 O), Zn at 2.00 Å (3 O), Zn at 2.34 Å (4 O)", "from_the_defect_Å": 2.68, "in_the_perfect_film": "Ga at 1.87 Å (4 O), Ga at 1.89 Å (4 O), Zn at 1.96 Å (4 O)", "moved_from_there_Å": 0.26, "initial-state_shift_in_r²SCAN_eV": 0.64, "of_which_the_change_from_the_perfect_film_eV": 0.52, "absorption_in_the_perfect_film": {"cross-section_in_Mb_at_every_0.5_eV_from_528_eV": {"r²SCAN, whole hole": "0.00 0.00 0.00 0.00 0.00 0.00 0.01 0.03 0.09 0.23 0.54 0.95 1.16 1.19 1.06 0.81 0.68 0.64 0.57 0.58 0.62 0.61 0.62 0.70 0.65 0.54 0.51 0.59 0.68 0.67 0.56 0.49 0.44 0.41 0.41 0.40 0.39 0.39 0.39 0.39 0.38", "r²SCAN, half a hole": "0.00 0.00 0.00 0.00 0.00 0.01 0.02 0.05 0.11 0.22 0.42 0.74 1.02 1.14 1.14 1.00 0.90 0.78 0.71 0.71 0.66 0.64 0.77 0.84 0.72 0.60 0.60 0.75 0.87 0.82 0.71 0.62 0.55 0.55 0.53 0.49 0.47 0.47 0.45 0.43 0.45", "LAK, whole hole": "0.00 0.00 0.00 0.00 0.00 0.00 0.01 0.04 0.12 0.30 0.66 1.01 1.09 1.08 0.95 0.73 0.66 0.61 0.55 0.56 0.57 0.56 0.59 0.65 0.60 0.52 0.51 0.59 0.67 0.64 0.53 0.46 0.43 0.41 0.41 0.40 0.39 0.40 0.39 0.39 0.38"}, "peaks_in_eV_(and_Mb)": {"r²SCAN, whole hole": "534.4 (1.19), 539.6 (0.70), 542.2 (0.69)", "r²SCAN, half a hole": "534.7 (1.16), 539.4 (0.85), 542.1 (0.87)", "LAK, whole hole": "534.0 (1.09), 539.6 (0.66), 542.1 (0.67)"}, "edge_eV": {"r²SCAN, whole hole": 532.55, "r²SCAN, half a hole": 532.6, "LAK, whole hole": 532.39}, "mean_energy_eV": {"r²SCAN, whole hole": 539.05, "r²SCAN, half a hole": 539.4, "LAK, whole hole": 539.02}}, "absorption_with_the_defect": {"cross-section_in_Mb_at_every_0.5_eV_from_528_eV": {"r²SCAN, whole hole": "0.00 0.00 0.00 0.00 0.00 0.00 0.01 0.03 0.11 0.31 0.69 1.13 1.44 1.27 0.94 0.74 0.63 0.61 0.60 0.59 0.61 0.61 0.62 0.64 0.60 0.51 0.51 0.54 0.57 0.54 0.46 0.40 0.37 0.36 0.34 0.35 0.39 0.42 0.45 0.47 0.46", "r²SCAN, half a hole": "0.00 0.00 0.00 0.00 0.00 0.01 0.03 0.07 0.17 0.37 0.62 0.93 1.28 1.36 1.20 0.96 0.81 0.75 0.73 0.75 0.72 0.69 0.78 0.81 0.67 0.60 0.60 0.68 0.74 0.68 0.57 0.49 0.45 0.43 0.42 0.43 0.45 0.49 0.51 0.53 0.53", "LAK, whole hole": "0.00 0.00 0.00 0.00 0.00 0.00 0.01 0.05 0.14 0.40 0.80 1.21 1.37 1.11 0.85 0.69 0.59 0.58 0.57 0.57 0.58 0.58 0.59 0.60 0.55 0.48 0.50 0.54 0.56 0.52 0.43 0.37 0.35 0.34 0.34 0.35 0.39 0.43 0.46 0.47 0.45"}, "peaks_in_eV_(and_Mb)": {"r²SCAN, whole hole": "534.1 (1.44), 539.5 (0.64), 542.1 (0.57)", "r²SCAN, half a hole": "534.3 (1.37), 539.3 (0.82), 542.0 (0.74)", "LAK, whole hole": "533.9 (1.37), 542.0 (0.56)"}, "edge_eV": {"r²SCAN, whole hole": 532.4, "r²SCAN, half a hole": 532.23, "LAK, whole hole": 532.26}, "mean_energy_eV": {"r²SCAN, whole hole": 538.8, "r²SCAN, half a hole": 539.0, "LAK, whole hole": 538.76}}, "change_from_the_perfect_film_eV": {"edge": {"r²SCAN, whole hole": -0.15, "r²SCAN, half a hole": -0.37, "LAK, whole hole": -0.14}, "mean energy": {"r²SCAN, whole hole": -0.25, "r²SCAN, half a hole": -0.4, "LAK, whole hole": -0.26}}, "run_times": ["r²SCAN ground state, with core levels and field gradients, in VASP, 2 runs (167 to 168 atoms): 604 to 1,088 s each on 16 vCPUs (AMD EPYC).", "r²SCAN single point with a core hole, and its absorption at that density, in VASP, 2 runs (167 to 168 atoms): 1,478 to 2,709 s each on 16 vCPUs (AMD EPYC, Intel Xeon).", "r²SCAN single point with half a core hole, and its absorption at that density, in VASP, 2 runs (167 to 168 atoms): 1,953 to 2,793 s each on 16 vCPUs (AMD EPYC).", "LAK single point with a core hole, and its absorption at that density, in VASP, 2 runs (167 to 168 atoms): 2,875 to 3,116 s each on 16 vCPUs (AMD EPYC).", "LAK ground state, with core levels and field gradients, in VASP, 2 runs (167 to 168 atoms): 645 to 921 s each on 16 vCPUs (AMD EPYC, Intel Xeon)."]}